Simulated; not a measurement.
{"formula": "ZnGa4As4S", "space_group": "R3m", "property": "point defect", "of": {"defect": "C on As's site", "site": ["As", "3a", 0, 0, 0.7477]}, "method": {"name": "HSE06 supercell at one k-point, with the atoms held where r²SCAN left them after a search in PBEsol, and corrected for its size", "program": "VASP 6.6.1, with our DFT code for the band gap and the permittivities, and pydefect 0.10.1 for the correction"}, "notes": ["Only the nearest neighbours are listed, so longer bonds may be left out.", "A shallow level's depth isn't the hybrid's own, since the model takes its mass and permittivity from the study in r²SCAN."], "caution": "Some of these results are doubtful; see the notes after them.", "values": {"host_band_gap_eV": 1.42, "stable_charges": [0, -1], "transition_levels": [{"charges": "0/-1", "above_valence_band_eV": 0.04, "below_conduction_band_eV": 1.39, "kind": "shallow acceptor"}]}, "structure": {"cell": {"a": 3.977, "c": 48.6}, "sites": [["Zn", "3a", 0, 0, 0], ["Ga", "3a", 0, 0, 0.1994], ["Ga", "3a", 0, 0, 0.3978], ["Ga", "3a", 0, 0, 0.6003], ["Ga", "3a", 0, 0, 0.7985], ["As", "3a", 0, 0, 0.1486], ["As", "3a", 0, 0, 0.5496], ["As", "3a", 0, 0, 0.7477], ["As", "3a", 0, 0, 0.9505], ["S", "3a", 0, 0, 0.3501]], "relaxed_in": "r²SCAN", "starting_structure": "a calculated one, made by putting other elements into a structure from the Materials Project or the Crystallography Open Database and relaxing it with the learned potential PET-OMat"}, "ground_state": {"method": "r²SCAN", "program": "our DFT code", "energy_above_hull_meV_per_atom": 22, "magnetic_order": "none"}, "notes_on_the_results": {"notes": ["Charges from +1 to −1 were calculated, in a supercell of 70 atoms whose images lie 10.5 Å apart. There, at one mean-value k-point, away from Γ, VASP relaxed ten defect structures with PBEsol, and then, with r²SCAN, the best at each charge that the defect held. A relaxation stops, often at its first step in the second functional, once it is predicted to gain under 4 meV more in the first or 8 meV in the second, and that gain is counted. One that runs out of steps may have up to 50 meV left. The size correction (after Kumagai and Oba) uses a static permittivity of 12.3 to 12.8 by axis. Of three sites it is on the one that is lowest at a charge of −1, by 0.22 and 0.65 eV in PBEsol. Its other charges were started only there, and on another site its levels may differ. Of the four sites that As has, only three were calculated.", "VASP then ran HSE06 on two of the defect's structures and on the perfect cell, with the atoms held. Those are the states that were stable in r²SCAN or might become so, and the hybrid hasn't tested any other charge. The valence-band top is the perfect cell's highest level, moved by r²SCAN's step from its k-point to the true top, and the gap of 1.4 eV is HSE06's by our DFT code.", "As the Fermi level rises through the gap, the defect's charge goes from 0 to −1. (0/−1) is shallow: no deeper state of its hole was found, and a hydrogen-like model with a calculated band mass of 0.43 free-electron masses binds it by roughly 0.037 eV. No positive state was found to be stable in the gap.", "Counting from the valence-band top, the study from r²SCAN's energies, in the same gap, has (0/−1) shallow, about 0.037 eV from the valence-band top by a hydrogen-like model.", "At a charge of −1, it has 4 Ga at 2.02 to 2.06 Å, where As had 4 Ga at 2.43 to 2.47 Å.", "In HSE06 some of the charge is in a band at a charge of 0, so that state is left out.", "These further numbers aren't settled. A state at a charge of 0 isn't counted, since some of the charge is in a band. If it is counted, then by HSE06's own states, at 0 and −1, (0/−1) lies 0.00 eV above the valence-band top. The energy of so spread a hole depends on the cell. At its one k-point, the perfect crystal's highest filled level lies 0.22 eV below the valence-band top, and the hole gains up to 0.08 eV by exchange with itself.", "The remaining notes are on the crystal's structure and ground state.", "At its size, the gap in r²SCAN is typically 20 to 40% too narrow, by our tests, and can be under half the real one."], "on_the_method": {"known_error": "Only two deep acceptors' levels were checked, which were 0.06 and 0.13 eV deeper than measured."}}, "run_times": {"this_property": ["Our DFT code, r²SCAN single point (10 atoms, 49 k-points): 7 s on 4 vCPUs (Intel Xeon 6975P-C).", "Our DFT code, HSE06 single point with band energies (10 atoms, 100 k-points, bands at 2 k-points): 1.9 min on 16 vCPUs (AMD EPYC).", "Our DFT code, r²SCAN single point with band energies (10 atoms, 100 k-points, bands at 4 k-points): 11 s on 4 vCPUs (AMD EPYC).", "Our DFT code, r²SCAN DFPT Γ-point phonons, permittivity and Born charges with their ground state (10 atoms, 121 k-points, 484-point k-mesh for the density and further k-points of its own for the field's response): 3.0 min on 16 vCPUs (AMD EPYC).", "pydefect, finite-size charge corrections, 10 runs: 2 s each on 4 vCPUs, summing to 20 s.", "Its runs, timed or not, include those on the perfect crystal, and the semilocal search for the defect's structures."]}}